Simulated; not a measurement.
{"material": "amorphous Ge₂₉Sn₂₇In₂₃Zn₂₁ oxide", "family": "amorphous oxide semiconductors", "design": {"base": "Sn", "second": "In", "second_percent": 23, "third": "Ge", "third_percent": 29, "fourth": "Zn", "fourth_percent": 21}, "nominal_atomic_percent": {"Ge": 10.84, "In": 8.6, "O": 62.62, "Sn": 10.09, "Zn": 7.85}, "method": "The learned potential PET-MAD-S 1.6 cooled 6 melts of about 100 atoms (starting temperature 3300 to 4100 K) at 72 to 91 K/ps, with its pressure corrected to DFT's, to 45% of their starting temperature, and then to 300 K in a few ps. r²SCAN+rVV10 then relaxed each glass's atoms and volume at 0 K. Springs kept the hot anions from pairing. So fast a quench leaves more disorder than a real glass has, and the composition may really crystallise or unmix. VASP then calculated the cells in r²SCAN+rVV10 at one k-point, without spin. A cell counts as relaxed if no force is over 0.15 eV/Å. A learned potential proposes how the ions follow a strain or a field, and directions in which it slides are pinned. That can leave one cell's modulus a fifth too high. The moduli are Voigt's averages, an upper bound. Neighbours are counted within 1.32 times the cation's usual distance to its three nearest anions, and their means are over the cations. The mean bond length averages each kind of bond's median. The formation energy is from the elements' crystals and molecules, whose runs had their own cutoff and k-meshes, with no correction. The electrons' responses are plain r²SCAN's. ε∞ is from our DFT code, by perturbation theory on a 3×3×3 mesh, with the cells as VASP had relaxed them. The ions' part of κ is VASP's, with Born charges from a finite field at one k-point. The spectrum is VASP's, of independent electrons on a 3×3×3 mesh, with the empty bands raised by HSE06's shift. Tauc's line is fitted where α is 30,000 to 200,000 per cm, and no gap is given where it ends well below the cells' lowest transitions. The index is at 633 nm, from our DFT code's ε∞, with that spectrum's dispersion.", "check_against_measurements": {"summary": "Against measurements on dense films and bulk glasses of oxides and oxynitrides, this method's mean error, and its root-mean-square error in a change, were: density 1% low and 5% (45 cases); Young's modulus 18% low and 21% (29 cases); index 1% high and 3% (34 cases); dielectric constant κ 3% low and 37% (76 cases); Tauc gap 13% low and 23% (31 cases, and 1 with no value). Over amorphous materials of all sorts, they were 1% high and 2% for 50 bond lengths, and 1% high and 13% for 53 coordination numbers. No formation energy or thermal conductivity was compared. Those cases had ε∞ from VASP's finite field at one k-point, so the index and κ with our DFT code's ε∞ haven't been compared with measurements.", "properties": {"density": {"bar": "met", "least_change_taken_as_resolved": "12%"}, "Young's modulus": {"bar": "missed, with an error in a change of 21% (23% among films), against a bar of 11% and 64% for predicting no change", "least_change_taken_as_resolved": "26%"}, "refractive index": {"bar": "missed, with an error in a change of 4.1% among films, against a bar of 3.5% and 19% for predicting no change", "least_change_taken_as_resolved": "7%"}, "dielectric constant κ": {"bar": "missed, with an error in a change of 37% (45% among films), against a bar of 15% and 90% for predicting no change", "least_change_taken_as_resolved": "57%"}, "mean bond length": {"bar": "missed, with an error in a change of 2.7% among films, against a bar of 2% and 22% for predicting no change", "least_change_taken_as_resolved": "4%"}, "mean coordination number": {"bar": "missed, with an error in a change of 13% (15% among films), against a bar of 10% and 69% for predicting no change", "least_change_taken_as_resolved": "17%"}}}, "density_g_per_cm3": {"mean": 5.871, "standard_error": 0.056, "cells": 6}, "youngs_modulus_gpa": {"mean": 99.725, "standard_error": 2.974, "cells": 6}, "refractive_index": {"mean": 2.019, "standard_error": 0.016, "cells": 4}, "static_dielectric_constant": {"mean": 13.421, "standard_error": 0.523, "cells": 4}, "tauc_gap_ev": {"mean": 2.621, "standard_error": 0.053, "cells": 4}, "mean_coordination": {"mean": 5.089, "standard_error": 0.035, "cells": 6}, "mean_bond_length_angstrom": {"mean": 2.01, "standard_error": 0.008, "cells": 6}, "formation_energy_ev_per_atom": {"mean": -1.728, "standard_error": 0.004, "cells": 6}, "reuss_lower_bound_on_youngs_modulus_gpa": 88.321, "neighbours": {"Ge": {"O": {"number": 4.323, "median_distance_angstrom": 1.782}}, "In": {"O": {"number": 5.75, "median_distance_angstrom": 2.163}}, "O": {"Ge": {"number": 0.749, "median_distance_angstrom": 1.782}, "In": {"number": 0.797, "median_distance_angstrom": 2.163}, "Sn": {"number": 0.915, "median_distance_angstrom": 2.06}, "Zn": {"number": 0.579, "median_distance_angstrom": 2.013}}, "Sn": {"O": {"number": 5.717, "median_distance_angstrom": 2.06}}, "Zn": {"O": {"number": 4.617, "median_distance_angstrom": 2.013}}}, "spectrum": {"note": "Near and below the gap it includes the defect states that so fast a quench leaves.", "photon_energy_ev": [1.6, 2.1, 2.6, 3.1, 3.6, 4.1, 4.6, 5.1, 5.6], "epsilon_2": [0.0, 0.0, 0.008, 0.094, 0.356, 0.702, 0.975, 1.22, 1.468]}, "notes_on_the_results": {"remarks": ["HSE06's highest filled and lowest empty levels at Γ, which may be a defect's, lie 2.29, 2.72, 2.43, 2.71 eV apart in the cells. It puts the six levels on each side of the gap 1.20 eV further apart, on average, than r²SCAN does.", "Tauc's line is fitted to the cells' mean r²SCAN spectrum of independent electrons, raised by that much, where α is 30,000 to 200,000 cm⁻¹. α first reaches 10,000 cm⁻¹ at 3.20 eV and 100,000 cm⁻¹ at 4.55 eV.", "The cells' own indices are 2.037, 1.997, 2.053, 1.988, and those cells' mean density is 5.827 g/cm³."]}, "run_times": ["r²SCAN response to a field in our DFT code, 4 runs (99 to 104 atoms): 28 to 33 s each on one H100."]}